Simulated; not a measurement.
{"formula": "Fe3Ga2", "space_group": "R-3m", "property": "Bader charges", "method": {"name": "r²SCAN, with Bader's analysis of the density", "program": "our DFT code", "known_error": "In our tests on over 100 crystals, our DFT code's and VASP's mean charges of an element differed by 0.01 e in the median, and by about 0.3 e at most, in perchlorates, where our DFT code's match a calculation with all the electrons."}, "notes": ["Sites are numbered by element in the order of the structure's list, and are given only where an element's atoms differ by 0.05 e or more.", "A Bader charge is not an oxidation state: in a salt it's usually smaller, and in an alloy it also counts how the atoms share the space.", "Our own script averages the atoms' charges, and gives any maximum of the density on a bond between two like atoms of a non-metal or metalloid to those atoms.", "Electrons between the atoms, as in an electride, count as an atom's unless the density has a maximum there.", "The remaining notes are on the crystal's structure and ground state.", "r²SCAN puts the magnetic metals Cr, Fe and Co too low in energy beside many of their compounds, so one that has been made can seem unstable, most of all where that element is among its competing phases.", "r²SCAN can give a metal moments that are too large, or that the real one lacks, and can choose the wrong order."], "structure": {"cell": {"a": 5.002, "c": 18.969}, "sites": [["Fe", "18h", 0.1651, 0.8349, 0.4435], ["Ga", "6c", 0, 0, 0.1039], ["Ga", "6c", 0, 0, 0.3317]], "relaxed_in": "r²SCAN", "starting_structure": "a calculated one, made by putting other elements into a structure from the Materials Project or the Crystallography Open Database and relaxing it with the learned potential PET-OMat"}, "values": {"mean_charges_e": {"Fe": -0.02, "Ga": 0.04}, "charges_of_unlike_sites_e": {"Ga1": 0.01, "Ga2": 0.07}, "mean_basin_volumes_Å3": {"Fe": 12.2, "Ga": 15.9}}, "ground_state": {"method": "r²SCAN", "program": "our DFT code", "energy_above_hull_meV_per_atom": 64, "magnetic_order": "ferromagnetic"}, "notes_on_the_results": {"notes": ["The remaining notes are on the crystal's structure and ground state.", "Another structure of this formula, one from Alexandria in space group R-3m too but with its atoms arranged differently, lies 15 meV per atom below the crystal."]}, "run_times": {"this_property": ["Our DFT code, r²SCAN single point with Bader charges (10 atoms, 800 k-points, spin-polarised): 20 s on 16 vCPUs (AMD EPYC)."]}}